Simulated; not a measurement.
{"formula": "ScMg3Pt12", "space_group": "P4/mmm", "property": "optical response and colour of a metal", "method": {"name": "r²SCAN", "program": "dft", "known_error": "In our tests on 21 metals, its reflectance near 633 nm missed the measured one by 4 percentage points in the median, but by 19 to 28 in copper, TiN and AuAl₂, and in an earlier test by 38 in VN."}, "notes": ["The spectrum is that of independent particles, without local fields or spin–orbit coupling. The free electrons' damping isn't calculated, but taken as 0.1 eV. The transitions between bands are smeared by 0.1 eV, and their lifetimes, which would smooth peaks and dips, are left out.", "A reflectance is a flat surface's at normal incidence, and the colour is that of its mirror reflection in daylight. They and ε are means over polarisations. The film is free-standing and has that mean ε, and the sunlight is AM1.5G. The sphere is far smaller than the wavelength, and a value for a range is a mean over photon energy. The dip is the lowest clear local minimum from 390 to 750 nm, and its place is only rough.", "The lowest plasmon is taken as the first energy at which ε₁ rises through zero with an ε₂ under 2, or under 5 if that zero is sharp. The strongest peak of energy loss can lie far higher. Over 8 eV ε₁ often grazes zero, so the plasmon can be many eV wide, and another zero could have counted. Its energy hasn't been tested against measurement."], "structure": {"cell": {"a": 3.941, "c": 15.76}, "sites": [["Sc", "1a", 0, 0, 0], ["Mg", "1b", 0, 0, 0.5], ["Mg", "2g", 0, 0, 0.2522], ["Pt", "1c", 0.5, 0.5, 0], ["Pt", "1d", 0.5, 0.5, 0.5], ["Pt", "2h", 0.5, 0.5, 0.2512], ["Pt", "4i", 0, 0.5, 0.1268], ["Pt", "4i", 0, 0.5, 0.3757]], "relaxed_in": "r²SCAN", "starting_structure": "a guess, made by putting other elements into another crystal's structure, and relaxing or resizing it with learned potentials"}, "values": {"unscreened_plasma_energy_of_free_electrons_eV": 5.35, "least_unscreened_plasma_energy_over_polarisations_eV": 4.66, "polarisation_of_plasmon_and_onset": "across c", "lowest_plasmon_eV": 20.79, "interband_onset_eV": null, "reflectance_percent": {"450 nm": 67, "550 nm": 64, "633 nm": 55, "650 nm": 56}, "permittivity_at_633_nm": {"ε1": 1.4, "ε2": 24}, "dip_in_reflectance": {"wavelength_nm": 610, "reflectance_percent": 55}, "interband_ε2": {"0.5 eV": 44, "0.75 eV": 36, "1 eV": 35, "1.25 eV": 31, "1.5 eV": 28, "2 eV": 24, "3 eV": 14, "5 eV": 6.5}, "colour_CIELAB": {"L*": 83, "a*": -7, "b*": -4, "C*": 8}, "sunlight_absorbed_by_an_opaque_piece_percent": 34, "daylight_through_a_10_nm_film_percent": 13, "width_of_hyperbolic_range_eV": 0.0, "absorption_of_a_small_sphere_in_water_um2_per_um3": {"400 to 700 nm": 11, "700 to 1350 nm": 4.6}, "mean_interband_ε2_from_800_to_2500_nm": 33}, "ground_state": {"method": "r²SCAN", "program": "dft", "energy_above_hull_meV_per_atom": 2, "magnetic_order": "none"}, "notes_on_the_results": {"notes": ["The free electrons' plasma energy is 5.35 eV (5.7 across c and 4.7 along c). The plasmon is given for light polarised across c, where the crystal conducts best. That polarisation's ε₁ first rises through zero at 1.92 eV, but with an ε₂ of 23 that is too damped to count as a plasmon. The lowest zero that is sharp, or has little loss, is the plasmon at 20.79 eV.", "Up to 8 eV, the mean ε₂ of the transitions between bands has a local peak of 37 at 2.3 eV. For light polarised across c, the ε₂ of the transitions between bands is already over 1 at 0.3 eV, the lowest energy that is looked at, so no onset is given. A clear window, in which it stays under 1 just above the plasmon, is looked for only where the plasmon lies under 5 eV.", "Between 0.5 and 5 eV, a small sphere of it in water absorbs with its most prominent peak at 1.92 eV, where its cross-section for each volume is 8.6 μm² per μm³ and ε is −0.06 + 23i for the polarisation that absorbs most. By 5 eV that cross-section has risen further, to 81. The sphere's plasmon needs ε₁ near −3.5 and a small ε₂.", "From 1.87 eV to 1.92 eV, ε₁ is negative for one polarisation and positive for another. But to count as hyperbolic it has to be larger in size than ε₂ in both, and no such range is 0.05 eV wide. Within that stretch it comes nearest at 1.90 eV, where ε is −0.63 + 23i across c and 0.59 + 25i along c."]}, "run_times": {"this_property": ["r²SCAN single point with independent-particle optics (16 atoms, 256 k-points, 128-point k-mesh for the optics, 272 bands, k·p interpolation between the k-points): 4.1 min on 4 vCPUs (Intel Xeon)."]}}